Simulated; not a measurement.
{"material": "amorphous Dy₀.₈Al₀.₂O₁.₅ on GaN", "family": "amorphous insulators on GaN and silicon carbide", "design": {"channel": "GaN", "host": "Dy", "guest": "Al", "share": 0.2, "nitrogen": 0}, "what": "one periodic stack of amorphous Dy₀.₈Al₀.₂O₁.₅ and GaN(0001), with two interfaces", "formula": "Al9Dy35Ga120H18N120O75", "method": "Quenched from the melt with the learned potential PET-MAD, and partly relaxed in r²SCAN (our DFT code) with the channel's inner planes held. The barriers use this stack's line-up, HSE06 edges for the channel, and dielectric-dependent PBE0 edges for the vibrating glass. The channel is two mirrored halves, whose backs are capped with hydrogen and face each other across a gap.", "check_against_measurements": {"summary": "Barriers for holes were compared with 18 photoemission values from three groups, mostly of simple oxides on GaN. A change of insulator within one group's values was 0.63 eV off, against 1.03 eV for predicting no change, but among the metal oxides alone it was hardly better than predicting no change. Barriers for electrons failed the same check (1.6 eV off, no better than no change), and oxynitrides, the interface's own dipole and the other properties are unchecked.", "properties": {"barrier for holes": {"bar": "missed, with an error in a change of 0.63 eV, where 0.5 was allowed and predicting no change gives 1.03", "least_change_taken_as_resolved": "0.65 eV"}}, "failed": {"barrier for electrons": "an error in a change of 1.63 eV, against a bar of 0.50 and 1.60 for predicting no change"}}, "known_limit": "Against 12 measured cases on GaN and SiC, ten of this method's conduction edges were within about 0.8 eV, as often high as low. MgO's was about 3 eV too low, and that of an oxide of Al and Ti 1.5 eV too high. So a change in the barrier for electrons between insulators was no better than predicting none. Where our DFT code holds a lanthanide's 4f shell in the core, it uses pslibrary's PAW files with an added f projector. That projector was set by agreement with VASP, so a repeat in VASP isn't wholly independent.", "caveats": ["The learned potential treated Dy as Y. DFT has Dy with its 4f shell in the core, so the edges leave out any 4f levels.", "By our own rule, a cell is partly crystallised if its cations' strongest Bragg peak is over half a perfect crystal's. Glassy ones have 0.15 to 0.4 of it, and some lie between.", "The hybrid's gaps of these glasses can miss those of real films by about 2 eV either way. Silica's is 9.9 eV against a measured 8.9 (Afanas'ev and Stesmans, 2000), and MgO's barriers on GaN are 2.3 eV for holes and 0.1 for electrons, against a measured 1.2 and 2.8 (Supardan and colleagues, 2019)."], "quench_ps": 13.8, "partly_crystallised": false, "strongest_bragg_peak_of_the_cations": 0.254, "barriers_ev": {"electrons": 1.372, "holes": 1.207}, "r2scan_gap_at_one_k_point_ev": 2.302, "largest_force_left_ev_angstrom": 0.129, "structure_from_learned_potential": {"lattice_angstrom": [[9.567, 5.524, 0.0], [-9.567, 5.524, 0.0], [0.0, 0.0, 47.617]], "sites_fractional": [["Ga", 0.0022, 0.511, 0.5874], ["Ga", 0.1691, 0.8395, 0.5898], ["Ga", 0.0064, 0.007, 0.5883], ["Ga", 0.1724, 0.3392, 0.5897], ["Ga", 0.3376, 0.6711, 0.5872], ["Ga", 0.3391, 0.1737, 0.5901], ["Ga", 0.5015, 0.5029, 0.5878], ["Ga", 0.6689, 0.837, 0.5897], ["Ga", 0.5024, 0.0056, 0.592], ["Ga", 0.6699, 0.3364, 0.5902], ["Ga", 0.833, 0.6712, 0.5871], ["Ga", 0.8336, 0.1716, 0.5911], ["N", 0.1713, 0.6754, 0.5755], ["N", 0.3366, 0.0026, 0.5768], ["N", 0.1717, 0.1736, 0.5755], ["N", 0.3354, 0.5036, 0.5746], ["N", 0.5053, 0.8419, 0.5758], ["N", 0.5043, 0.3362, 0.5756], ["N", 0.6676, 0.6726, 0.5751], ["N", 0.8367, 0.0059, 0.577], ["N", 0.6679, 0.1686, 0.5768], ["N", 0.8327, 0.5029, 0.5748], ["N", 0.0032, 0.8382, 0.5753], ["N", 0.0009, 0.3388, 0.5771], ["Ga", 0.1675, 0.6683, 0.5344], ["Ga", 0.3343, 0.0001, 0.5354], ["Ga", 0.1679, 0.168, 0.5348], ["Ga", 0.3334, 0.5, 0.5342], ["Ga", 0.5013, 0.8355, 0.535], ["Ga", 0.5007, 0.3332, 0.5349], ["Ga", 0.6664, 0.6676, 0.5344], ["Ga", 0.8336, 0.0009, 0.5353], ["Ga", 0.6666, 0.1665, 0.5355], ["Ga", 0.8324, 0.4993, 0.5343], ["Ga", 0.001, 0.8341, 0.5344], ["Ga", 1.0, 0.3334, 0.5354], ["N", 0.0, 0.5, 0.5212], ["N", 0.1667, 0.8333, 0.5212], ["N", 0.0, 0.0, 0.5212], ["N", 0.1667, 0.3333, 0.5212], ["N", 0.3333, 0.6667, 0.5212], ["N", 0.3333, 0.1667, 0.5212], ["N", 0.5, 0.5, 0.5212], ["N", 0.6667, 0.8333, 0.5212], ["N", 0.5, 0.0, 0.5212], ["N", 0.6667, 0.3333, 0.5212], ["N", 0.8333, 0.6667, 0.5212], ["N", 0.8333, 0.1667, 0.5212], ["Ga", 0.0, 0.5, 0.4801], ["Ga", 0.1667, 0.8333, 0.4801], ["Ga", 0.0, 0.0, 0.4801], ["Ga", 0.1667, 0.3333, 0.4801], ["Ga", 0.3333, 0.6667, 0.4801], ["Ga", 0.3333, 0.1667, 0.4801], ["Ga", 0.5, 0.5, 0.4801], ["Ga", 0.6667, 0.8333, 0.4801], ["Ga", 0.5, 0.0, 0.4801], ["Ga", 0.6667, 0.3333, 0.4801], ["Ga", 0.8333, 0.6667, 0.4801], ["Ga", 0.8333, 0.1667, 0.4801], ["N", 0.1667, 0.6667, 0.4667], ["N", 0.3333, 1.0, 0.4667], ["N", 0.1667, 0.1667, 0.4667], ["N", 0.3333, 0.5, 0.4667], ["N", 0.5, 0.8333, 0.4667], ["N", 0.5, 0.3333, 0.4667], ["N", 0.6667, 0.6667, 0.4667], ["N", 0.8333, 1.0, 0.4667], ["N", 0.6667, 0.1667, 0.4667], ["N", 0.8333, 0.5, 0.4667], ["N", 0.0, 0.8333, 0.4667], ["N", 1.0, 0.3333, 0.4667], ["Ga", 0.1667, 0.6667, 0.4256], ["Ga", 0.3333, 1.0, 0.4256], ["Ga", 0.1667, 0.1667, 0.4256], ["Ga", 0.3333, 0.5, 0.4256], ["Ga", 0.5, 0.8333, 0.4256], ["Ga", 0.5, 0.3333, 0.4256], ["Ga", 0.6667, 0.6667, 0.4256], ["Ga", 0.8333, 1.0, 0.4256], ["Ga", 0.6667, 0.1667, 0.4256], ["Ga", 0.8333, 0.5, 0.4256], ["Ga", 0.0, 0.8333, 0.4256], ["Ga", 1.0, 0.3333, 0.4256], ["N", 0.0, 0.5, 0.4122], ["N", 0.1667, 0.8333, 0.4122], ["N", 0.0, 0.0, 0.4122], ["N", 0.1667, 0.3333, 0.4122], ["N", 0.3333, 0.6667, 0.4122], ["N", 0.3333, 0.1667, 0.4122], ["N", 0.5, 0.5, 0.4122], ["N", 0.6667, 0.8333, 0.4122], ["N", 0.5, 0.0, 0.4122], ["N", 0.6667, 0.3333, 0.4122], ["N", 0.8333, 0.6667, 0.4122], ["N", 0.8333, 0.1667, 0.4122], ["Ga", 0.0, 0.5, 0.3711], ["Ga", 0.1667, 0.8333, 0.3711], ["Ga", 0.0, 0.0, 0.3711], ["Ga", 0.1667, 0.3333, 0.3711], ["Ga", 0.3333, 0.6667, 0.3711], ["Ga", 0.3333, 0.1667, 0.3711], ["Ga", 0.5, 0.5, 0.3711], ["Ga", 0.6667, 0.8333, 0.3711], ["Ga", 0.5, 0.0, 0.3711], ["Ga", 0.6667, 0.3333, 0.3711], ["Ga", 0.8333, 0.6667, 0.3711], ["Ga", 0.8333, 0.1667, 0.3711], ["N", 0.1667, 0.6667, 0.3576], ["N", 0.3333, 1.0, 0.3576], ["N", 0.1667, 0.1667, 0.3576], ["N", 0.3333, 0.5, 0.3576], ["N", 0.5, 0.8333, 0.3576], ["N", 0.5, 0.3333, 0.3576], ["N", 0.6667, 0.6667, 0.3576], ["N", 0.8333, 1.0, 0.3576], ["N", 0.6667, 0.1667, 0.3576], ["N", 0.8333, 0.5, 0.3576], ["N", 0.0, 0.8333, 0.3576], ["N", 1.0, 0.3333, 0.3576], ["H", 0.3333, 1.0, 0.3362], ["H", 0.1667, 0.1667, 0.3362], ["H", 0.3333, 0.5, 0.3362], ["H", 0.5, 0.8333, 0.3362], ["H", 0.6667, 0.6667, 0.3362], ["H", 0.6667, 0.1667, 0.3362], ["H", 0.8333, 0.5, 0.3362], ["H", 0.0, 0.8333, 0.3362], ["H", 1.0, 0.3333, 0.3362], ["Ga", 0.9914, 0.4992, 0.9996], ["Ga", 0.1635, 0.8305, 0.0063], ["Ga", 0.0013, 0.0072, 0.9997], ["Ga", 0.1702, 0.3443, 0.999], ["Ga", 0.3289, 0.6706, 0.9989], ["Ga", 0.3353, 0.1714, 0.006], ["Ga", 0.5003, 0.4991, 0.9978], ["Ga", 0.6557, 0.8249, 0.0012], ["Ga", 0.5056, 0.9996, 0.996], ["Ga", 0.6691, 0.3324, 0.998], ["Ga", 0.8282, 0.6647, 0.9997], ["Ga", 0.8378, 0.1656, 0.0007], ["N", 0.1607, 0.6641, 0.0146], ["N", 0.3346, 0.0004, 0.0112], ["N", 0.1688, 0.1735, 0.0131], ["N", 0.3362, 0.5066, 0.0126], ["N", 0.4942, 0.8347, 0.0137], ["N", 0.5037, 0.3325, 0.0138], ["N", 0.6624, 0.6622, 0.0142], ["N", 0.8294, 0.9936, 0.0138], ["N", 0.6673, 0.1646, 0.0125], ["N", 0.8279, 0.4998, 0.0141], ["N", 0.9995, 0.8375, 0.0129], ["N", 0.0014, 0.3369, 0.0137], ["Ga", 0.1661, 0.6641, 0.0554], ["Ga", 0.3358, 0.0002, 0.0552], ["Ga", 0.1654, 0.1678, 0.055], ["Ga", 0.3345, 0.5013, 0.0537], ["Ga", 0.4992, 0.8336, 0.0542], ["Ga", 0.5035, 0.336, 0.0548], ["Ga", 0.6657, 0.6656, 0.0545], ["Ga", 0.832, 0.9988, 0.0545], ["Ga", 0.6667, 0.1666, 0.0535], ["Ga", 0.8324, 0.4996, 0.0544], ["Ga", 0.9978, 0.8334, 0.0548], ["Ga", 0.0003, 0.334, 0.0544], ["N", 0.0, 0.5, 0.068], ["N", 0.1667, 0.8333, 0.068], ["N", 0.0, 0.0, 0.068], ["N", 0.1667, 0.3333, 0.068], ["N", 0.3333, 0.6667, 0.068], ["N", 0.3333, 0.1667, 0.068], ["N", 0.5, 0.5, 0.068], ["N", 0.6667, 0.8333, 0.068], ["N", 0.5, 0.0, 0.068], ["N", 0.6667, 0.3333, 0.068], ["N", 0.8333, 0.6667, 0.068], ["N", 0.8333, 0.1667, 0.068], ["Ga", 0.0, 0.5, 0.1091], ["Ga", 0.1667, 0.8333, 0.1091], ["Ga", 0.0, 0.0, 0.1091], ["Ga", 0.1667, 0.3333, 0.1091], ["Ga", 0.3333, 0.6667, 0.1091], ["Ga", 0.3333, 0.1667, 0.1091], ["Ga", 0.5, 0.5, 0.1091], ["Ga", 0.6667, 0.8333, 0.1091], ["Ga", 0.5, 0.0, 0.1091], ["Ga", 0.6667, 0.3333, 0.1091], ["Ga", 0.8333, 0.6667, 0.1091], ["Ga", 0.8333, 0.1667, 0.1091], ["N", 0.1667, 0.6667, 0.1225], ["N", 0.3333, 1.0, 0.1225], ["N", 0.1667, 0.1667, 0.1225], ["N", 0.3333, 0.5, 0.1225], ["N", 0.5, 0.8333, 0.1225], ["N", 0.5, 0.3333, 0.1225], ["N", 0.6667, 0.6667, 0.1225], ["N", 0.8333, 1.0, 0.1225], ["N", 0.6667, 0.1667, 0.1225], ["N", 0.8333, 0.5, 0.1225], ["N", 0.0, 0.8333, 0.1225], ["N", 1.0, 0.3333, 0.1225], ["Ga", 0.1667, 0.6667, 0.1636], ["Ga", 0.3333, 1.0, 0.1636], ["Ga", 0.1667, 0.1667, 0.1636], ["Ga", 0.3333, 0.5, 0.1636], ["Ga", 0.5, 0.8333, 0.1636], ["Ga", 0.5, 0.3333, 0.1636], ["Ga", 0.6667, 0.6667, 0.1636], ["Ga", 0.8333, 1.0, 0.1636], ["Ga", 0.6667, 0.1667, 0.1636], ["Ga", 0.8333, 0.5, 0.1636], ["Ga", 0.0, 0.8333, 0.1636], ["Ga", 1.0, 0.3333, 0.1636], ["N", 0.0, 0.5, 0.1771], ["N", 0.1667, 0.8333, 0.1771], ["N", 0.0, 0.0, 0.1771], ["N", 0.1667, 0.3333, 0.1771], ["N", 0.3333, 0.6667, 0.1771], ["N", 0.3333, 0.1667, 0.1771], ["N", 0.5, 0.5, 0.1771], ["N", 0.6667, 0.8333, 0.1771], ["N", 0.5, 0.0, 0.1771], ["N", 0.6667, 0.3333, 0.1771], ["N", 0.8333, 0.6667, 0.1771], ["N", 0.8333, 0.1667, 0.1771], ["Ga", 0.0, 0.5, 0.2182], ["Ga", 0.1667, 0.8333, 0.2182], ["Ga", 0.0, 0.0, 0.2182], ["Ga", 0.1667, 0.3333, 0.2182], ["Ga", 0.3333, 0.6667, 0.2182], ["Ga", 0.3333, 0.1667, 0.2182], ["Ga", 0.5, 0.5, 0.2182], ["Ga", 0.6667, 0.8333, 0.2182], ["Ga", 0.5, 0.0, 0.2182], ["Ga", 0.6667, 0.3333, 0.2182], ["Ga", 0.8333, 0.6667, 0.2182], ["Ga", 0.8333, 0.1667, 0.2182], ["N", 0.1667, 0.6667, 0.2316], ["N", 0.3333, 1.0, 0.2316], ["N", 0.1667, 0.1667, 0.2316], ["N", 0.3333, 0.5, 0.2316], ["N", 0.5, 0.8333, 0.2316], ["N", 0.5, 0.3333, 0.2316], ["N", 0.6667, 0.6667, 0.2316], ["N", 0.8333, 1.0, 0.2316], ["N", 0.6667, 0.1667, 0.2316], ["N", 0.8333, 0.5, 0.2316], ["N", 0.0, 0.8333, 0.2316], ["N", 1.0, 0.3333, 0.2316], ["H", 0.3333, 1.0, 0.253], ["H", 0.1667, 0.1667, 0.253], ["H", 0.3333, 0.5, 0.253], ["H", 0.5, 0.8333, 0.253], ["H", 0.6667, 0.6667, 0.253], ["H", 0.6667, 0.1667, 0.253], ["H", 0.8333, 0.5, 0.253], ["H", 0.0, 0.8333, 0.253], ["H", 1.0, 0.3333, 0.253], ["O", 0.5275, 0.5268, 0.6849], ["O", 0.88, 0.3359, 0.6868], ["Dy", 0.3097, 0.4098, 0.8424], ["Dy", 0.2411, 0.9952, 0.8253], ["O", 0.8587, 0.6773, 0.8571], ["Dy", 0.369, 0.7762, 0.8448], ["O", 0.827, 0.681, 0.9619], ["O", 0.6399, 0.5237, 0.8986], ["Al", 0.755, 0.6882, 0.8844], ["O", 0.3926, 0.2365, 0.7639], ["O", 0.2022, 0.3637, 0.8006], ["O", 0.713, 0.9602, 0.9164], ["Dy", 0.1476, 0.7146, 0.7561], ["O", 0.7026, 0.7983, 0.8683], ["Al", 0.1759, 0.021, 0.6412], ["O", 0.1081, 0.0673, 0.8054], ["Al", 0.071, 0.3993, 0.8113], ["O", 0.7896, 0.5896, 0.8007], ["Dy", 0.132, 0.5225, 0.9336], ["O", 0.4054, 0.8228, 0.7477], ["Dy", 0.0155, 0.3824, 0.6486], ["O", 0.7024, 0.8201, 0.7387], ["O", 0.1616, 0.7775, 0.8433], ["O", 0.9229, 0.6427, 0.6757], ["O", 0.6655, 0.4754, 0.7419], ["O", 0.2983, 0.6926, 0.962], ["O", 0.7679, 0.0813, 0.8589], ["Dy", 0.4788, 0.3234, 0.717], ["O", 0.9758, 0.2948, 0.9177], ["O", 0.8684, 0.1621, 0.9631], ["O", 0.1517, 0.1905, 0.9183], ["O", 0.687, 0.0088, 0.6868], ["Dy", 0.7896, 0.7134, 0.7651], ["O", 0.1809, 0.3636, 0.6278], ["Dy", 0.081, 0.3774, 0.7133], ["Dy", 0.6727, 0.1904, 0.6631], ["Dy", 0.9189, 0.3142, 0.875], ["O", 0.6635, 0.8479, 0.6294], ["O", 0.7752, 0.3625, 0.8453], ["O", 0.1383, 0.8444, 0.631], ["Al", 0.1321, 0.1397, 0.7009], ["O", 0.0096, 0.0351, 0.9614], ["Dy", 0.572, 0.4053, 0.7871], ["O", 0.5135, 0.9952, 0.6322], ["O", 0.9872, 0.4738, 0.7378], ["O", 0.6931, 0.0637, 0.7562], ["Dy", 0.834, 0.0404, 0.724], ["Dy", 0.9321, 0.0584, 0.8279], ["O", 0.1681, 0.3555, 0.9601], ["Dy", 0.5814, 0.8396, 0.7753], ["Dy", 0.8383, 0.4917, 0.711], ["Dy", 0.0562, 0.7856, 0.8832], ["O", 0.7777, 0.8717, 0.8022], ["O", 0.5217, 0.433, 0.8319], ["Al", 0.6692, 0.9314, 0.8805], ["Al", 0.0313, 0.2024, 0.9429], ["O", 0.4648, 0.1037, 0.7186], ["O", 0.9782, 0.5176, 0.9621], ["Dy", 0.4088, 0.8914, 0.705], ["Dy", 0.3582, 0.5228, 0.6538], ["O", 0.1443, 0.0049, 0.8688], ["Dy", 0.6258, 0.7431, 0.6969], ["Dy", 0.6632, 0.4982, 0.6511], ["O", 0.5701, 0.6208, 0.7826], ["Dy", 0.9354, 0.5679, 0.8285], ["Dy", 0.3653, 0.4029, 0.9252], ["Dy", 0.1706, 0.1933, 0.7669], ["O", 0.0227, 0.0146, 0.6273], ["O", 0.0026, 0.1719, 0.6871], ["O", 0.0481, 0.0238, 0.7298], ["Dy", 0.8245, 0.865, 0.9427], ["O", 0.3642, 0.6861, 0.6251], ["O", 0.433, 0.6307, 0.8371], ["O", 0.3529, 0.3028, 0.88], ["O", 0.9066, 0.232, 0.8093], ["Dy", 0.7126, 0.1671, 0.936], ["O", 0.5209, 0.998, 0.9575], ["Al", 0.1718, 0.1644, 0.883], ["O", 0.1939, 0.7952, 0.7127], ["O", 0.641, 0.3513, 0.686], ["O", 0.8361, 0.6682, 0.6256], ["O", 0.4597, 0.7594, 0.675], ["O", 0.1834, 0.4968, 0.6781], ["O", 0.3291, 0.15, 0.6277], ["O", 0.0909, 0.4702, 0.8453], ["O", 0.5058, 0.5006, 0.6258], ["O", 0.6241, 0.7901, 0.9633], ["O", 0.082, 0.22, 0.8599], ["O", 0.4869, 0.869, 0.8825], ["Dy", 0.0269, 0.8401, 0.7031], ["O", 0.6427, 0.246, 0.7868], ["Dy", 0.6501, 0.6696, 0.8269], ["Dy", 0.8555, 0.0058, 0.6534], ["O", 0.2474, 0.9105, 0.7821], ["O", 0.6799, 0.3336, 0.6288], ["O", 0.887, 0.779, 0.9088], ["O", 0.0162, 0.5895, 0.9043], ["O", 0.4597, 0.1334, 0.8417], ["Dy", 0.5762, 0.335, 0.8694], ["Al", 0.9872, 0.6815, 0.6408], ["Al", 0.5032, 0.8353, 0.6407], ["O", 0.0309, 0.5118, 0.7919], ["O", 0.1694, 0.0381, 0.6779], ["O", 0.5061, 0.9214, 0.8111], ["O", 0.2568, 0.2947, 0.717], ["O", 0.9922, 0.2247, 0.7494], ["O", 0.95, 0.7069, 0.7401], ["Dy", 0.4776, 0.7982, 0.9332], ["O", 0.8373, 0.179, 0.6312], ["O", 0.7202, 0.3004, 0.901], ["Dy", 0.8108, 0.5146, 0.9328], ["O", 0.4813, 0.4475, 0.9618], ["Dy", 0.8515, 0.2919, 0.7685], ["Dy", 0.6491, 0.1409, 0.8267], ["Dy", 0.4593, 0.0601, 0.7637], ["O", 0.8399, 0.8581, 0.686], ["O", 0.0112, 0.5493, 0.626], ["O", 0.3423, 0.5776, 0.9145], ["O", 0.6869, 0.3267, 0.96]]}, "structure_after_r2scan": {"lattice_angstrom": [[9.567, 5.524, 0.0], [-9.567, 5.524, 0.0], [0.0, 0.0, 47.617]], "sites_fractional": [["Ga", 0.0, 0.5064, 0.5871], ["Ga", 0.1668, 0.835, 0.5899], ["Ga", 0.004, 0.0026, 0.5885], ["Ga", 0.1705, 0.3349, 0.5895], ["Ga", 0.3353, 0.6664, 0.5874], ["Ga", 0.3364, 0.1689, 0.5906], ["Ga", 0.5001, 0.4986, 0.5881], ["Ga", 0.6665, 0.8327, 0.5896], ["Ga", 0.5002, 0.0003, 0.5921], ["Ga", 0.6682, 0.3317, 0.5902], ["Ga", 0.8308, 0.667, 0.5872], ["Ga", 0.8315, 0.1663, 0.5912], ["N", 0.1696, 0.6715, 0.5755], ["N", 0.3348, 0.9987, 0.577], ["N", 0.1696, 0.1692, 0.5756], ["N", 0.3342, 0.4998, 0.5747], ["N", 0.5028, 0.8374, 0.5758], ["N", 0.5022, 0.3316, 0.5758], ["N", 0.6658, 0.6687, 0.5752], ["N", 0.8349, 0.0016, 0.577], ["N", 0.6659, 0.164, 0.5769], ["N", 0.8309, 0.4992, 0.5747], ["N", 0.0013, 0.8342, 0.5754], ["N", 0.9989, 0.3348, 0.5772], ["Ga", 0.1675, 0.6681, 0.5345], ["Ga", 0.3341, 0.9998, 0.5356], ["Ga", 0.1678, 0.1674, 0.5349], ["Ga", 0.3333, 0.4995, 0.5343], ["Ga", 0.5009, 0.835, 0.535], ["Ga", 0.5002, 0.3325, 0.535], ["Ga", 0.6662, 0.6672, 0.5345], ["Ga", 0.8334, 0.0004, 0.5353], ["Ga", 0.6662, 0.1658, 0.5356], ["Ga", 0.8321, 0.4991, 0.5343], ["Ga", 0.0006, 0.8337, 0.5346], ["Ga", 0.9997, 0.3328, 0.5354], ["N", 0.0, 0.5, 0.5212], ["N", 0.1667, 0.8333, 0.5212], ["N", 0.0, 0.0, 0.5212], ["N", 0.1667, 0.3333, 0.5212], ["N", 0.3333, 0.6667, 0.5212], ["N", 0.3333, 0.1667, 0.5212], ["N", 0.5, 0.5, 0.5212], ["N", 0.6667, 0.8333, 0.5212], ["N", 0.5, 0.0, 0.5212], ["N", 0.6667, 0.3333, 0.5212], ["N", 0.8333, 0.6667, 0.5212], ["N", 0.8333, 0.1667, 0.5212], ["Ga", 0.0, 0.5, 0.4801], ["Ga", 0.1667, 0.8333, 0.4801], ["Ga", 0.0, 0.0, 0.4801], ["Ga", 0.1667, 0.3333, 0.4801], ["Ga", 0.3333, 0.6667, 0.4801], ["Ga", 0.3333, 0.1667, 0.4801], ["Ga", 0.5, 0.5, 0.4801], ["Ga", 0.6667, 0.8333, 0.4801], ["Ga", 0.5, 0.0, 0.4801], ["Ga", 0.6667, 0.3333, 0.4801], ["Ga", 0.8333, 0.6667, 0.4801], ["Ga", 0.8333, 0.1667, 0.4801], ["N", 0.1667, 0.6667, 0.4667], ["N", 0.3333, 1.0, 0.4667], ["N", 0.1667, 0.1667, 0.4667], ["N", 0.3333, 0.5, 0.4667], ["N", 0.5, 0.8333, 0.4667], ["N", 0.5, 0.3333, 0.4667], ["N", 0.6667, 0.6667, 0.4667], ["N", 0.8333, 1.0, 0.4667], ["N", 0.6667, 0.1667, 0.4667], ["N", 0.8333, 0.5, 0.4667], ["N", 0.0, 0.8333, 0.4667], ["N", 1.0, 0.3333, 0.4667], ["Ga", 0.1667, 0.6667, 0.4256], ["Ga", 0.3333, 1.0, 0.4256], ["Ga", 0.1667, 0.1667, 0.4256], ["Ga", 0.3333, 0.5, 0.4256], ["Ga", 0.5, 0.8333, 0.4256], ["Ga", 0.5, 0.3333, 0.4256], ["Ga", 0.6667, 0.6667, 0.4256], ["Ga", 0.8333, 1.0, 0.4256], ["Ga", 0.6667, 0.1667, 0.4256], ["Ga", 0.8333, 0.5, 0.4256], ["Ga", 0.0, 0.8333, 0.4256], ["Ga", 1.0, 0.3333, 0.4256], ["N", 0.0, 0.5, 0.4122], ["N", 0.1667, 0.8333, 0.4122], ["N", 0.0, 0.0, 0.4122], ["N", 0.1667, 0.3333, 0.4122], ["N", 0.3333, 0.6667, 0.4122], ["N", 0.3333, 0.1667, 0.4122], ["N", 0.5, 0.5, 0.4122], ["N", 0.6667, 0.8333, 0.4122], ["N", 0.5, 0.0, 0.4122], ["N", 0.6667, 0.3333, 0.4122], ["N", 0.8333, 0.6667, 0.4122], ["N", 0.8333, 0.1667, 0.4122], ["Ga", 0.0, 0.5, 0.3711], ["Ga", 0.1667, 0.8333, 0.3711], ["Ga", 0.0, 0.0, 0.3711], ["Ga", 0.1667, 0.3333, 0.3711], ["Ga", 0.3333, 0.6667, 0.3711], ["Ga", 0.3333, 0.1667, 0.3711], ["Ga", 0.5, 0.5, 0.3711], ["Ga", 0.6667, 0.8333, 0.3711], ["Ga", 0.5, 0.0, 0.3711], ["Ga", 0.6667, 0.3333, 0.3711], ["Ga", 0.8333, 0.6667, 0.3711], ["Ga", 0.8333, 0.1667, 0.3711], ["N", 0.1667, 0.6667, 0.3576], ["N", 0.3333, 1.0, 0.3576], ["N", 0.1667, 0.1667, 0.3576], ["N", 0.3333, 0.5, 0.3576], ["N", 0.5, 0.8333, 0.3576], ["N", 0.5, 0.3333, 0.3576], ["N", 0.6667, 0.6667, 0.3576], ["N", 0.8333, 1.0, 0.3576], ["N", 0.6667, 0.1667, 0.3576], ["N", 0.8333, 0.5, 0.3576], ["N", 0.0, 0.8333, 0.3576], ["N", 1.0, 0.3333, 0.3576], ["H", 0.3333, 1.0, 0.3362], ["H", 0.1667, 0.1667, 0.3362], ["H", 0.3333, 0.5, 0.3362], ["H", 0.5, 0.8333, 0.3362], ["H", 0.6667, 0.6667, 0.3362], ["H", 0.6667, 0.1667, 0.3362], ["H", 0.8333, 0.5, 0.3362], ["H", 0.0, 0.8333, 0.3362], ["H", 1.0, 0.3333, 0.3362], ["Ga", 0.9927, 0.4981, 0.9994], ["Ga", 0.1642, 0.8298, 0.006], ["Ga", 0.0014, 0.0053, 0.9993], ["Ga", 0.1701, 0.3426, 0.9988], ["Ga", 0.3291, 0.6688, 0.9987], ["Ga", 0.3357, 0.1711, 0.0055], ["Ga", 0.4996, 0.4971, 0.9971], ["Ga", 0.656, 0.8233, 0.0009], ["Ga", 0.5063, 0.9984, 0.9957], ["Ga", 0.6699, 0.3308, 0.9978], ["Ga", 0.8282, 0.6629, 0.0002], ["Ga", 0.8383, 0.1639, 0.0004], ["N", 0.1617, 0.6636, 0.0145], ["N", 0.3356, 0.0001, 0.0111], ["N", 0.1684, 0.1717, 0.0131], ["N", 0.3361, 0.5048, 0.0125], ["N", 0.4949, 0.8335, 0.0135], ["N", 0.5046, 0.3319, 0.0136], ["N", 0.6618, 0.6604, 0.0141], ["N", 0.8299, 0.9921, 0.0137], ["N", 0.668, 0.163, 0.0124], ["N", 0.8291, 0.4985, 0.0141], ["N", 0.0001, 0.8366, 0.013], ["N", 0.0014, 0.3353, 0.0137], ["Ga", 0.166, 0.6639, 0.0552], ["Ga", 0.336, 0.0003, 0.0549], ["Ga", 0.1654, 0.168, 0.0548], ["Ga", 0.3345, 0.501, 0.0535], ["Ga", 0.4992, 0.8335, 0.054], ["Ga", 0.5035, 0.336, 0.0546], ["Ga", 0.6654, 0.6653, 0.0543], ["Ga", 0.832, 0.9987, 0.0543], ["Ga", 0.667, 0.1664, 0.0534], ["Ga", 0.8326, 0.4994, 0.0543], ["Ga", 0.9979, 0.8334, 0.0547], ["Ga", 0.0002, 0.3338, 0.0542], ["N", 0.0, 0.5, 0.068], ["N", 0.1667, 0.8333, 0.068], ["N", 0.0, 0.0, 0.068], ["N", 0.1667, 0.3333, 0.068], ["N", 0.3333, 0.6667, 0.068], ["N", 0.3333, 0.1667, 0.068], ["N", 0.5, 0.5, 0.068], ["N", 0.6667, 0.8333, 0.068], ["N", 0.5, 0.0, 0.068], ["N", 0.6667, 0.3333, 0.068], ["N", 0.8333, 0.6667, 0.068], ["N", 0.8333, 0.1667, 0.068], ["Ga", 0.0, 0.5, 0.1091], ["Ga", 0.1667, 0.8333, 0.1091], ["Ga", 0.0, 0.0, 0.1091], ["Ga", 0.1667, 0.3333, 0.1091], ["Ga", 0.3333, 0.6667, 0.1091], ["Ga", 0.3333, 0.1667, 0.1091], ["Ga", 0.5, 0.5, 0.1091], ["Ga", 0.6667, 0.8333, 0.1091], ["Ga", 0.5, 0.0, 0.1091], ["Ga", 0.6667, 0.3333, 0.1091], ["Ga", 0.8333, 0.6667, 0.1091], ["Ga", 0.8333, 0.1667, 0.1091], ["N", 0.1667, 0.6667, 0.1225], ["N", 0.3333, 1.0, 0.1225], ["N", 0.1667, 0.1667, 0.1225], ["N", 0.3333, 0.5, 0.1225], ["N", 0.5, 0.8333, 0.1225], ["N", 0.5, 0.3333, 0.1225], ["N", 0.6667, 0.6667, 0.1225], ["N", 0.8333, 1.0, 0.1225], ["N", 0.6667, 0.1667, 0.1225], ["N", 0.8333, 0.5, 0.1225], ["N", 0.0, 0.8333, 0.1225], ["N", 1.0, 0.3333, 0.1225], ["Ga", 0.1667, 0.6667, 0.1636], ["Ga", 0.3333, 1.0, 0.1636], ["Ga", 0.1667, 0.1667, 0.1636], ["Ga", 0.3333, 0.5, 0.1636], ["Ga", 0.5, 0.8333, 0.1636], ["Ga", 0.5, 0.3333, 0.1636], ["Ga", 0.6667, 0.6667, 0.1636], ["Ga", 0.8333, 1.0, 0.1636], ["Ga", 0.6667, 0.1667, 0.1636], ["Ga", 0.8333, 0.5, 0.1636], ["Ga", 0.0, 0.8333, 0.1636], ["Ga", 1.0, 0.3333, 0.1636], ["N", 0.0, 0.5, 0.1771], ["N", 0.1667, 0.8333, 0.1771], ["N", 0.0, 0.0, 0.1771], ["N", 0.1667, 0.3333, 0.1771], ["N", 0.3333, 0.6667, 0.1771], ["N", 0.3333, 0.1667, 0.1771], ["N", 0.5, 0.5, 0.1771], ["N", 0.6667, 0.8333, 0.1771], ["N", 0.5, 0.0, 0.1771], ["N", 0.6667, 0.3333, 0.1771], ["N", 0.8333, 0.6667, 0.1771], ["N", 0.8333, 0.1667, 0.1771], ["Ga", 0.0, 0.5, 0.2182], ["Ga", 0.1667, 0.8333, 0.2182], ["Ga", 0.0, 0.0, 0.2182], ["Ga", 0.1667, 0.3333, 0.2182], ["Ga", 0.3333, 0.6667, 0.2182], ["Ga", 0.3333, 0.1667, 0.2182], ["Ga", 0.5, 0.5, 0.2182], ["Ga", 0.6667, 0.8333, 0.2182], ["Ga", 0.5, 0.0, 0.2182], ["Ga", 0.6667, 0.3333, 0.2182], ["Ga", 0.8333, 0.6667, 0.2182], ["Ga", 0.8333, 0.1667, 0.2182], ["N", 0.1667, 0.6667, 0.2316], ["N", 0.3333, 1.0, 0.2316], ["N", 0.1667, 0.1667, 0.2316], ["N", 0.3333, 0.5, 0.2316], ["N", 0.5, 0.8333, 0.2316], ["N", 0.5, 0.3333, 0.2316], ["N", 0.6667, 0.6667, 0.2316], ["N", 0.8333, 1.0, 0.2316], ["N", 0.6667, 0.1667, 0.2316], ["N", 0.8333, 0.5, 0.2316], ["N", 0.0, 0.8333, 0.2316], ["N", 1.0, 0.3333, 0.2316], ["H", 0.3333, 1.0, 0.253], ["H", 0.1667, 0.1667, 0.253], ["H", 0.3333, 0.5, 0.253], ["H", 0.5, 0.8333, 0.253], ["H", 0.6667, 0.6667, 0.253], ["H", 0.6667, 0.1667, 0.253], ["H", 0.8333, 0.5, 0.253], ["H", 0.0, 0.8333, 0.253], ["H", 1.0, 0.3333, 0.253], ["O", 0.5189, 0.5093, 0.6851], ["O", 0.8755, 0.3208, 0.6863], ["Dy", 0.3101, 0.3925, 0.8409], ["Dy", 0.2349, 0.9781, 0.8256], ["O", 0.8379, 0.647, 0.8581], ["Dy", 0.3602, 0.7559, 0.8457], ["O", 0.8284, 0.677, 0.9624], ["O", 0.6115, 0.5038, 0.8988], ["Al", 0.736, 0.6657, 0.8851], ["O", 0.3874, 0.2186, 0.7638], ["O", 0.198, 0.3485, 0.8], ["O", 0.713, 0.9517, 0.916], ["Dy", 0.1378, 0.6951, 0.7564], ["O", 0.696, 0.7833, 0.8683], ["Al", 0.1694, 0.0109, 0.6416], ["O", 0.1053, 0.0533, 0.8057], ["Al", 0.0677, 0.3847, 0.8112], ["O", 0.7891, 0.5766, 0.8004], ["Dy", 0.1341, 0.514, 0.9332], ["O", 0.3962, 0.8031, 0.748], ["Dy", 0.0114, 0.3743, 0.6481], ["O", 0.6952, 0.8038, 0.7392], ["O", 0.1489, 0.7603, 0.8434], ["O", 0.9158, 0.6257, 0.6754], ["O", 0.6569, 0.4486, 0.7412], ["O", 0.299, 0.6869, 0.9617], ["O", 0.765, 0.0669, 0.8588], ["Dy", 0.4701, 0.3014, 0.7167], ["O", 0.9733, 0.2864, 0.9175], ["O", 0.8682, 0.1556, 0.963], ["O", 0.155, 0.1881, 0.918], ["O", 0.6833, 0.9957, 0.6867], ["Dy", 0.7946, 0.7133, 0.7669], ["O", 0.1777, 0.3561, 0.6276], ["Dy", 0.0687, 0.3568, 0.7129], ["Dy", 0.6691, 0.1775, 0.6628], ["Dy", 0.9158, 0.2969, 0.874], ["O", 0.6599, 0.8408, 0.6291], ["O", 0.7698, 0.3431, 0.8446], ["O", 0.1329, 0.8354, 0.631], ["Al", 0.1226, 0.1202, 0.7019], ["O", 0.0103, 0.0288, 0.9608], ["Dy", 0.5724, 0.3921, 0.7858], ["O", 0.5101, 0.9857, 0.6322], ["O", 0.9747, 0.4518, 0.7379], ["O", 0.6834, 0.0432, 0.7571], ["Dy", 0.8239, 0.0228, 0.7246], ["Dy", 0.9305, 0.0452, 0.8284], ["O", 0.1645, 0.3509, 0.9603], ["Dy", 0.5708, 0.8198, 0.7758], ["Dy", 0.8298, 0.4743, 0.7112], ["Dy", 0.0419, 0.7694, 0.8826], ["O", 0.7778, 0.8564, 0.8023], ["O", 0.5197, 0.4172, 0.8309], ["Al", 0.6659, 0.918, 0.8804], ["Al", 0.0336, 0.1972, 0.9426], ["O", 0.4552, 0.0833, 0.719], ["O", 0.9822, 0.5155, 0.962], ["Dy", 0.3997, 0.8725, 0.7056], ["Dy", 0.3541, 0.5118, 0.6539], ["O", 0.1294, 0.9897, 0.8685], ["Dy", 0.617, 0.7246, 0.6978], ["Dy", 0.6604, 0.4873, 0.6516], ["O", 0.571, 0.6078, 0.7823], ["Dy", 0.9306, 0.5502, 0.8286], ["Dy", 0.3805, 0.4043, 0.9221], ["Dy", 0.1652, 0.1778, 0.7669], ["O", 0.0175, 0.006, 0.6275], ["O", 0.9927, 0.1512, 0.6881], ["O", 0.0369, 0.0022, 0.7305], ["Dy", 0.8234, 0.8574, 0.9424], ["O", 0.3608, 0.6769, 0.6253], ["O", 0.4292, 0.6137, 0.8372], ["O", 0.349, 0.2842, 0.8782], ["O", 0.905, 0.2165, 0.8095], ["Dy", 0.7156, 0.1641, 0.9356], ["O", 0.5219, 0.9945, 0.9572], ["Al", 0.1677, 0.1533, 0.8828], ["O", 0.1845, 0.7755, 0.7129], ["O", 0.6333, 0.3329, 0.6856], ["O", 0.8319, 0.6583, 0.6256], ["O", 0.4563, 0.7464, 0.675], ["O", 0.1772, 0.4807, 0.6783], ["O", 0.3221, 0.1421, 0.6281], ["O", 0.0836, 0.4576, 0.845], ["O", 0.505, 0.4932, 0.626], ["O", 0.6247, 0.7861, 0.9632], ["O", 0.0782, 0.2102, 0.8599], ["O", 0.4845, 0.8573, 0.8824], ["Dy", 0.0177, 0.8212, 0.7033], ["O", 0.6344, 0.2259, 0.7873], ["Dy", 0.6481, 0.6537, 0.827], ["Dy", 0.8491, 0.9927, 0.6542], ["O", 0.2397, 0.8916, 0.7825], ["O", 0.6784, 0.3258, 0.6287], ["O", 0.8689, 0.75, 0.9095], ["O", 0.0184, 0.5864, 0.9053], ["O", 0.4539, 0.116, 0.8422], ["Dy", 0.5745, 0.321, 0.8686], ["Al", 0.9825, 0.6714, 0.6408], ["Al", 0.4999, 0.8256, 0.6409], ["O", 0.0258, 0.4952, 0.7916], ["O", 0.1607, 0.0213, 0.6784], ["O", 0.4973, 0.8989, 0.8122], ["O", 0.2473, 0.2746, 0.7179], ["O", 0.9827, 0.2055, 0.7496], ["O", 0.9408, 0.6877, 0.74], ["Dy", 0.4779, 0.7942, 0.9332], ["O", 0.8346, 0.1689, 0.6312], ["O", 0.7219, 0.297, 0.9007], ["Dy", 0.8193, 0.514, 0.9333], ["O", 0.478, 0.4426, 0.9613], ["Dy", 0.8453, 0.2745, 0.7691], ["Dy", 0.6405, 0.121, 0.8268], ["Dy", 0.4516, 0.0435, 0.7641], ["O", 0.8287, 0.8359, 0.6856], ["O", 0.0088, 0.5417, 0.6257], ["O", 0.3454, 0.5727, 0.9142], ["O", 0.6926, 0.3238, 0.9601]]}, "definitions": "The barrier for holes is the channel's valence edge less the insulator's, and that for electrons is the insulator's conduction edge less the channel's. By our own rule, the glass's valence edge passes over one filled level for every 20 anions, which in oxides usually puts it 0.2 to 0.7 eV under the highest, and with nitrogen can put it further. Its conduction edge passes over up to as many empty levels that are spread over fewer than ten atoms.", "run_times": ["r²SCAN and HSE06 on the channel's crystal in our DFT code (4 atoms): 11 s on 16 vCPUs (Intel Xeon).", "melt, quench and vibrations of the glass with PET-MAD, 6 runs (100 atoms): 2,158 to 2,478 s each on 4 vCPUs (AMD EPYC).", "r²SCAN relaxation of the glass in our DFT code, 6 runs (100 atoms): 211 to 619 s each on 16 vCPUs (AMD EPYC).", "levels of the glass in our DFT code, once with HSE06 and twice with dielectric-dependent PBE0, 6 runs (100 atoms): 226 to 355 s each on 16 vCPUs (AMD EPYC, Intel Xeon).", "melt and quench of the insulator on the channel with PET-MAD, 10 runs (287 atoms): 733 to 1,609 s each on 16 vCPUs (AMD EPYC, Intel Xeon).", "r²SCAN relaxation of the stack in our DFT code, 10 runs (377 atoms): 298 to 731 s each on 16 vCPUs (AMD EPYC, Intel Xeon)."]}